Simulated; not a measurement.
{"formula": "K5H3S5O14", "space_group": "C2/m", "property": "refractive index and optical absorption", "method": {"name": "r²SCAN by independent particles, moved to HSE06's gap, without excitons, local fields, phonons or spin–orbit coupling", "program": "dft", "known_error": "In our tests on 54 crystals with direct gaps over 1.2 eV, it missed the refractive index measured below the gap by 3% on average, while Abbe numbers were about a quarter too high, and absorption near the edge was often only half the measured."}, "notes": ["The remaining notes are on the crystal's structure and ground state.", "The gap in r²SCAN is typically 20 to 30% too narrow, by our tests."], "caution": "Some of these results are doubtful; see the notes after them.", "values": {"refractive_index_at_long_wavelengths": 1.56, "electronic_permittivity": 2.44, "refractive_index_at_589_nm": 1.58, "refractive_index_at_589_nm_by_polarisation": {"along c": 1.55, "along b": 1.58, "perpendicular to the bc plane": 1.61}, "birefringence_at_long_wavelengths": 0.047, "birefringence_at_589_nm": 0.06, "abbe_number": 48, "onset_of_direct_absorption_at_1_per_μm_eV": 5.24, "onset_above_band_gap_eV": 0.03, "onset_of_direct_absorption_at_10_per_μm_eV": 5.24, "direct_absorption_at_589_nm_per_μm": 0, "efficiency_of_an_ideal_solar_cell_0.5_μm_thick_by_direct_absorption_percent": 0.0}, "structure": {"cell": {"a": 20.554, "b": 5.865, "c": 14.576, "beta": 103.29}, "sites": [["K", "2a", 0, 0, 0], ["K", "2c", 0, 0, 0.5], ["K", "4i", 0.2076, 0, 0.1294], ["K", "4i", 0.2204, 0, 0.6146], ["K", "4i", 0.4164, 0, 0.2856], ["K", "4i", 0.4218, 0, 0.8016], ["H", "4i", 0.1185, 0, 0.87], ["H", "4i", 0.3337, 0, 0.0461], ["H", "4i", 0.4007, 0, 0.5794], ["S", "4i", 0.0476, 0, 0.2901], ["S", "4i", 0.1599, 0, 0.3455], ["S", "4i", 0.1805, 0, 0.8524], ["S", "4i", 0.3692, 0, 0.4874], ["S", "4i", 0.3928, 0, 0.0211], ["O", "4i", 0.0378, 0, 0.1869], ["O", "4i", 0.2268, 0, 0.9443], ["O", "4i", 0.2978, 0, 0.4833], ["O", "4i", 0.4443, 0, 0.1087], ["O", "8j", 0.0218, 0.209, 0.3257], ["O", "8j", 0.1071, 0.2929, 0.0349], ["O", "8j", 0.1081, 0.2926, 0.5521], ["O", "8j", 0.1758, 0.2098, 0.2961], ["O", "8j", 0.1834, 0.2078, 0.7979]], "relaxed_in": "r²SCAN", "starting_structure": "a measured one from the Crystallography Open Database"}, "ground_state": {"method": "r²SCAN", "program": "dft", "energy_above_hull_meV_per_atom": 105, "magnetic_order": "none"}, "notes_on_the_results": {"notes": ["Every transition is moved up by 0.97 eV, which makes the least direct gap 5.24 eV, as in HSE06. The band gap in HSE06 is 5.21 eV, and without phonons nothing is absorbed between the two.", "The transition across r²SCAN's least direct gap, at Γ, is allowed: its Kane energy 2|p|²/m is 1.13 eV, as a mean over polarisations. That is summed over the 2 transitions within about 0.03 eV of the lowest. Another strong transition lies only 0.08 eV higher, and isn't counted.", "Some polarisation reaches 1 per μm at 5.24 eV, but from 5.56 to 6.46 eV none does, and only at 6.75 eV do they all. The first polarisation lies perpendicular to the bc plane and the last at 13° from c, 79° apart. In between, the strongest absorption falls back to 0.00 per μm, at 5.56 eV.", "Up to 12 eV, the mean ε₂, smoothed by 0.1 eV, has peaks of 2.3 at 5.3 eV, 0.53 at 7.7 eV and 2.4 at 9.9 eV.", "A weaker band lies below the main absorption, and the onset at 1 per μm may be either's.", "The onsets share the error of HSE06's gap. In our tests on crystals other than halides to which it gave 4 to 6 eV, HSE06 missed 14 measured band gaps by 0.4 eV on average, nearly always too narrow, and 28 edges of absorption by as much, either way."]}, "run_times": {"this_property": ["HSE06 single point with band energies (54 atoms, 10 k-points, bands at 4 k-points): 2.0 min on 32 vCPUs (Intel Xeon).", "r²SCAN single point with independent-particle optics (54 atoms, 25 k-points, 337 bands, k·p interpolation between the k-points): 38 s on 16 vCPUs (AMD EPYC).", "r²SCAN single point with independent-particle optics (54 atoms, 25 k-points, 1 k-point for the optics, 97 empty bands): 16 s on 16 vCPUs (AMD EPYC).", "Together these used 80 vCPU-minutes."]}}